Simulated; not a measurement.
{"formula": "Li6ZnGe2", "space_group": "C2/m", "property": "band gap", "method": {"name": "HSE06, without phonons or spin–orbit coupling", "program": "dft", "known_error": "In our tests HSE06 closed several narrow gaps, of up to 0.3 eV, and an optical one of 0.75 eV. A zero can also be false where the real crystal has a lower symmetry."}, "values": {"band_gap_eV": 0.0}, "structure": {"cell": {"a": 8.621, "b": 4.486, "c": 7.751, "beta": 95.35}, "sites": [["Li", "4i", 0.1747, 0, 0.5955], ["Li", "4i", 0.2986, 0, 0.9349], ["Li", "4i", 0.4821, 0, 0.2805], ["Zn", "2a", 0, 0, 0], ["Ge", "4i", 0.167, 0, 0.2582]], "relaxed_in": "r²SCAN", "starting_structure": "a calculated one from the Open Quantum Materials Database"}, "ground_state": {"method": "r²SCAN", "program": "dft", "energy_above_hull_meV_per_atom": 33, "band_gap_eV": 0.0, "magnetic_order": "none"}, "notes_on_the_results": {"notes": ["The valence and conduction bands overlap, by at least 0.64 eV."]}, "run_times": {"this_property": ["HSE06 single point with band energies (9 atoms, 108 k-points, bands at 6 k-points): 14 s on 16 vCPUs (AMD EPYC)."]}}